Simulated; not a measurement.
{"formula": "Ba2Sr3Mg2", "space_group": "Cmmm", "property": "relaxed structure and formation energy", "method": {"name": "r²SCAN", "program": "dft", "known_error": "On alloys and other crystals with few anions or none in our tests, it missed measured formation enthalpies by 0.05 eV per atom and volumes by 1.5% on average. Its competing phases and elements may have used any of our builds. Put on one zero, their energies agreed within 0.13 meV per atom in nine of ten, but about one magnetic run in fifty ended in another state."}, "notes": ["A learned potential took the relaxation's first steps, and DFT finished it. No distortion of lower symmetry was looked for, except any that an order of spins or orbitals brings, so the crystal may be unstable against one.", "The states at the Fermi level are averaged over about 0.1 eV.", "A label such as Sr1 counts that element's sites, in the structure's order."], "structure": {"cell": {"a": 4.316, "b": 37.488, "c": 4.226}, "sites": [["Ba", "4i", 0, 0.1968, 0], ["Sr", "2c", 0.5, 0, 0.5], ["Sr", "4i", 0, 0.0835, 0], ["Mg", "4j", 0, 0.3634, 0.5]], "relaxed_in": "r²SCAN", "before_relaxation": {"source": "a calculated one from the Alexandria database", "space_group": "Cmmm", "cell": {"a": 4.296, "b": 36.97, "c": 4.241}, "sites": [["Ba", "4i", 0, 0.1963, 0], ["Sr", "2c", 0.5, 0, 0.5], ["Sr", "4i", 0, 0.0824, 0], ["Mg", "4j", 0, 0.3639, 0.5]]}}, "values": {"formation_energy_eV_per_atom": null, "cohesive_energy_eV_per_atom": 1.85, "band_gap_eV": 0.0, "states_at_fermi_level_per_eV_per_atom": 0.69, "unenhanced_sommerfeld_coefficient_mJ_per_K2_per_mol_of_atoms": 1.63, "density_g_per_cm3": 2.85, "volume_Å3_per_atom": 48.84, "magnetic_order": "antiferromagnetic", "kind_of_order_is_decided_in_this_method": true, "net_moment_μB_per_formula_unit": 0.0, "dimensions_of_bonding": 3, "is_polar": false, "nearest_neighbours_Å": {"Sr–Mg": 3.62, "Ba–Mg": 3.77, "Sr–Sr": 4.23}, "neighbours": {"Ba": "4 Mg at 3.77 Å, 6 Ba (2 at 4.23, 2 at 4.32 and 2 at 4.54 Å) and 1 Sr at 4.24 Å", "Sr1": "12 Sr (2 at 4.23, 2 at 4.32 and 8 at 4.35 Å) [cuboctahedron]", "Sr2": "4 Mg at 3.62 Å, 8 Sr (2 at 4.23, 2 at 4.32 and 4 at 4.35 Å) and 1 Ba at 4.24 Å", "Mg": "4 Sr at 3.62 Å and 4 Ba at 3.77 Å"}, "energy_above_hull_meV_per_atom": null}, "notes_on_the_results": {"notes": ["The energy above the hull has no value, since the competing phases weren't searched for spins that no one atom holds, which could lower them too. Nor were the elements, so the formation energy, which such spins could change by much of its size, has no value either.", "The spin density's absolute value adds up to 1.88 μB per formula unit, and the moments within atomic spheres, without their signs, to 0.10. Before it's relaxed, this state lies 8.9 meV per atom below the one without spin. DFT often gives a metal weak moments that the real one lacks, so this one's may not be real."]}, "run_times": {"relaxation_and_ground_state": ["The learned potential PET-MAD, first guess at the structure, which DFT may not use (7 atoms): 15 s on 4 vCPUs (AMD EPYC).", "r²SCAN single point, 3 runs (7 atoms): from 11 s (112 k-points, light settings) to 45 s (112 k-points, spin-polarised, light settings) on 4 vCPUs (AMD EPYC), summing to 1.7 min.", "r²SCAN relaxation, 2 runs (7 atoms): 13 s (140 k-points, 6 steps) and 13 s (256 k-points, 4 steps) on 16 vCPUs (AMD EPYC).", "r²SCAN single point, 22 runs: from 19 s (7 atoms, 252 k-points) to 5.1 min (7 atoms, 252 k-points, spin-polarised) on 4 vCPUs (Intel Xeon), summing to 50 min.", "r²SCAN relaxation (7 atoms, 252 k-points, spin-polarised, 4 steps): 9.2 min on 4 vCPUs (Intel Xeon).", "r²SCAN single point with band energies (7 atoms, 252 k-points, bands at 172 k-points, spin-polarised): 5.2 min on 4 vCPUs (Intel Xeon).", "Together these used 4.6 vCPU-hours."]}}